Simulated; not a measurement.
{"formula": "K3NpPu3Se8", "space_group": "R-3m", "property": "a calculation that gave no result", "of": {"calculation": "an absorption spectrum", "settings": {"gap": "HSE06", "wavelength": 589, "thickness": 500}}, "method": {"name": "an absorption spectrum, for the crystal as relaxed in r²SCAN+rVV10", "program": "dft"}, "notes": ["The remaining notes are on the crystal's structure and ground state.", "A partly filled 5f shell has several states in r²SCAN, and a calculation can end in one that is up to 0.1 eV per atom above the lowest, with another gap and another ranking of the magnetic orders.", "The ground state's moments on neptunium and plutonium are the spins alone, without the orbital moments that spin–orbit coupling brings. The real moments on neptunium and plutonium, and their order, may be quite different, or they may vanish.", "r²SCAN+rVV10 can choose the wrong magnetic order, or give one to a crystal that really has none."], "caution": "The crystal's structure or ground state is in some doubt; see the notes after the results.", "structure": {"cell": {"a": 8.518, "c": 22.738}, "sites": [["K", "9d", 0.5, 0, 0.5], ["Np", "3a", 0, 0, 0], ["Pu", "9e", 0.5, 0, 0], ["Se", "6c", 0, 0, 0.2635], ["Se", "18h", 0.1618, 0.8382, 0.0679]], "relaxed_in": "r²SCAN+rVV10", "starting_structure": "a calculated one from the Alexandria database"}, "ground_state": {"method": "r²SCAN+rVV10", "program": "dft", "energy_above_hull_meV_per_atom": 11, "magnetic_order": "ferromagnetic", "kind_of_order_is_decided_in_this_method": false}, "notes_on_the_results": {"notes": ["It stopped with an error.", "The remaining notes are on the crystal's structure and ground state.", "The magnetic order is undecided, since an order that lay near or below parallel spins in rougher runs has no final run on this structure.", "Relaxing the crystal in its magnetic order failed or led to another order, so its structure is not its own minimum.", "In r²SCAN+rVV10, a gap as narrow as this crystal's is often half the real one, or less."]}, "run_times": {"this_calculation": ["The DFT code, check of an input that wasn't run, unfinished: 1 s on 16 vCPUs (Intel Xeon)."]}}